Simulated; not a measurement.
{"property": "core-level binding energies and their shifts (XPS)", "surface": "bare Ru(0001)", "species": "BuPO3H2 (butylphosphonic acid), adsorbed whole. 1 of its O is bonded to 1 Ru of the surface.", "structure_from": "r²SCAN+rVV10 in our DFT code relaxed it, after a search with a learned potential. It's the lowest structure found in which the adsorbate stays whole, and its reactions, which may lead lower, weren't searched for. In that functional it lies at -1.81 eV from the clean slab and the free adsorbate.", "series": ["Core levels after adsorption of butyl compounds, BuX, on bare Ru(0001), changing the head group X", "Core levels after adsorption of BuPO3H2 on the close-packed faces of bare metals, changing the metal", "Core levels after adsorption of BuPO3H2 on the metals, nitrides and oxides that meet in selective deposition, changing the surface", "Core levels after adsorption of BuPO3H2 on Ru(0001), changing how the surface is ended"], "slab": "The slab was cut from the bulk crystal, with 4 atomic layers. The lowest 2 are held at the bulk's places. Its pattern was then repeated in a wider cell. Here its cell has 100 Ru, 4 C, P, 3 O and 11 H in all, on 1.57 nm², which makes 0.63 of the added species per nm².", "definition": "A binding energy is the energy that takes one electron out of that atom's core shell, with the other electrons relaxed and the nuclei held, as in the main line of an X-ray photoelectron spectrum (XPS). It counts from the Fermi level. For a shift from a gas, the clean face's work function is added. A shift is this line less the other, so that a positive one is a higher binding energy. Its initial-state part is the change in the depth of the shell's Kohn–Sham level without a hole, and its final-state part is the rest, which is negative where the hole is better screened. Satellites, multiplets and vibrations are left out.", "method": "Plane-wave PAW DFT in VASP 6.6.1, in r²SCAN, RPBE and PBEsol, all on that one structure, with a cutoff of 450 eV, real-space projectors, Gaussian smearing of 0.15 eV, a shifted 3×3 mesh, and the Coulomb kernel cut off across the vacuum. The PAW files are Ru, C, P_GW, O and H. Each energy is the difference of two self-consistent total energies, with and without the hole (ΔSCF). The hole is spherical and has no spin, and the rest of the core is frozen. The runs have no spin. The electron goes to the Fermi level. Our own classical correction, for a charge and its mirror image with the calculated dipole, takes out the repulsion of the hole's periodic images. Charges are Bader's, from critic2, and count the hole's own. They're only a rough guide to a shift, since a hole makes its atom's basin swell, and the border between two atoms of one element moves easily. So a species' gain of Bader electrons overstates what the hole draws from the slab, most of all where its atom is bonded to the surface. A bond here is a distance within about 0.4 Å of the sum of two covalent radii.", "scale": "The calculation gives only differences, so each functional is made to match one measured line of each element, which no shift depends on: P 2p3/2 at 137.04 eV in PH3 gas (our estimate from the 136.87 eV of Perry et al., 1974, on a later calibration); O 1s at 539.9 eV in H2O gas (as given by Ozaki et al., 2016); C 1s at 290.84 eV in CH4 gas (as given by Wang and Chong, 2025); Ru 3d5/2 at 280 eV from the Fermi level in ruthenium (as given by the X-Ray Data Booklet).", "known_errors": "Our lab check was on faces of metals, clean and with atoms or small molecules. r²SCAN missed 19 measured shifts of the substrate's own top atoms by 0.07 eV on average, or 20% of their mean size (RPBE by 0.06 eV and PBEsol by 0.06 eV), and by 0.1 at most, and had the right sign in 15 of the 15 of 0.2 eV or more. It missed 34 binding energies by 0.20 eV on average, or 0.05% (RPBE by 0.26 eV and PBEsol by 0.27 eV), and by 0.7 at most. In a change of those from one species or surface to another it missed by 0.29 eV, or 23% of the changes' mean size. That met our own marks. It had no case like this one, with such a species on this sort of substrate, so these values' errors may be larger. On the molecules by which we chose the PAW files, r²SCAN's shifts differed on average from those of all-electron PySCF, whose whole core relaxes, by 0.25 eV for P (7%; 6 molecules; 0.10 eV in the final-state part alone), 0.03 eV for O (2%; 8 molecules; 0.05 eV in the final-state part alone), 0.05 eV for C (1%; 10 molecules; 0.03 eV in the final-state part alone) and 0.34 eV for Ru (5%; 3 molecules; 0.07 eV in the final-state part alone). In tests on Al, Cu or Ru, a line moved by 0.02 eV on average and 0.07 at most with the holes twice as far apart, at the same coverage (6 holes, in PBEsol); by 0.01 eV on average and 0.02 at most with a finer k-mesh (6 holes, in PBEsol); by 0.04 eV on average and 0.14 at most with a cutoff of 600 eV and exact projectors (6 holes, in r²SCAN). At the top of a tall species the holes' distance moved one by 0.11 eV. No thicker slab of a metal was tested. No shift of a surface species from a free molecule was checked against measurements, and such a one also has the error of the face's vacuum level. The lines are for this coverage, and include the field of the species in the other cells. In three PBEsol tests outside metals, a quarter of the coverage moved a line by 0.14 to 0.37 eV, or 14 to 27% of the species' change to the vacuum level. A line also depends on its structure: bonds 0.02 Å shorter moved one molecule's Hf 4f by 0.22 eV.", "substrate": {"about": "Its own lines are of a hole in a supercell of 96 atoms of the bulk crystal, at the slab's calculated lattice. The scales' crystals have lattices of their own, so even a pure metal's line can differ a little from the one that sets its scale.", "binding_energy_eV": {"Ru 3d5/2": {"r²SCAN": 279.99, "RPBE": 280.0, "PBEsol": 279.99}}, "clean_face's_work_function_eV": {"r²SCAN": 5.05, "RPBE": 4.87, "PBEsol": 5.17}, "work_function_with_the_species_in_r²SCAN_eV": 4.23}, "lines": [{"line": "P 2p3/2", "atom": "P1", "which_is": "P in BuPO3H2, bonded to 3 O and C", "atoms_like_it_with_itself": 1, "bond_lengths_ang": {"O": [1.5, 1.57, 1.58], "C": [1.78]}, "height_over_the_clean_face's_outermost_heavy_atom_ang": 3.3, "binding_energy_eV": {"r²SCAN": 133.92, "RPBE": 133.69, "PBEsol": 133.53}, "shifts": [{"from": "free BuPO3H2's P bonded to 3 O and C", "eV": {"r²SCAN": -0.28, "RPBE": -0.42, "PBEsol": -0.32}, "initial-state_part_in_r²SCAN_eV": 1.83, "final-state_part_in_r²SCAN_eV": -2.11}], "in_r²SCAN": {"bader_charge_without_and_with_the_hole_e": [3.46, 2.74], "species'_gain_of_bader_electrons_with_the_hole": 0.41, "correction_for_the_hole's_images_already_included_eV": -0.05}}, {"line": "O 1s", "atom": "O2", "which_is": "O in BuPO3H2, bonded to P, and to Ru of the surface", "atoms_like_it_with_itself": 1, "bond_lengths_ang": {"P": [1.5], "surface Ru": [2.14]}, "height_over_the_clean_face's_outermost_heavy_atom_ang": 2.1, "binding_energy_eV": {"r²SCAN": 531.42, "RPBE": 531.35, "PBEsol": 531.43}, "shifts": [{"from": "free BuPO3H2's O bonded to P", "eV": {"r²SCAN": -0.25, "RPBE": -0.39, "PBEsol": -0.22}, "initial-state_part_in_r²SCAN_eV": 2.41, "final-state_part_in_r²SCAN_eV": -2.66}], "in_r²SCAN": {"bader_charge_without_and_with_the_hole_e": [-1.45, -0.87], "species'_gain_of_bader_electrons_with_the_hole": 0.36, "correction_for_the_hole's_images_already_included_eV": -0.02}}, {"line": "C 1s", "atom": "C3", "which_is": "C in BuPO3H2, bonded to 2 H, C and P", "atoms_like_it_with_itself": 1, "bond_lengths_ang": {"H": [1.09, 1.1], "C": [1.53], "P": [1.78]}, "height_over_the_clean_face's_outermost_heavy_atom_ang": 3.4, "binding_energy_eV": {"r²SCAN": 285.02, "RPBE": 285.01, "PBEsol": 284.93}, "shifts": [{"from": "free BuPO3H2's C bonded to 2 H, C and P", "eV": {"r²SCAN": -0.78, "RPBE": -0.91, "PBEsol": -0.81}, "initial-state_part_in_r²SCAN_eV": 1.29, "final-state_part_in_r²SCAN_eV": -2.07}], "in_r²SCAN": {"bader_charge_without_and_with_the_hole_e": [-0.66, -1.42], "species'_gain_of_bader_electrons_with_the_hole": 0.37, "correction_for_the_hole's_images_already_included_eV": -0.06}}, {"line": "O 1s", "atom": "O4", "which_is": "O in BuPO3H2, bonded to H and P", "atoms_like_it_with_itself": 2, "bond_lengths_ang": {"H": [0.99], "P": [1.57]}, "height_over_the_clean_face's_outermost_heavy_atom_ang": 3.3, "binding_energy_eV": {"r²SCAN": 532.98, "RPBE": 532.87, "PBEsol": 532.84}, "shifts": [{"from": "free BuPO3H2's O bonded to H and P", "eV": {"r²SCAN": -1.45, "RPBE": -1.56, "PBEsol": -1.42}, "initial-state_part_in_r²SCAN_eV": 1.23, "final-state_part_in_r²SCAN_eV": -2.68}], "in_r²SCAN": {"bader_charge_without_and_with_the_hole_e": [-1.45, -0.95], "species'_gain_of_bader_electrons_with_the_hole": 0.51, "range_of_the_like_atoms'_initial-state_shifts_from_this_one_eV": [0.0, 0.31], "correction_for_the_hole's_images_already_included_eV": -0.04}}, {"line": "C 1s", "atom": "C5", "which_is": "C in BuPO3H2, bonded to 2 H and 2 C", "atoms_like_it_with_itself": 2, "bond_lengths_ang": {"H": [1.1, 1.11], "C": [1.52, 1.52]}, "height_over_the_clean_face's_outermost_heavy_atom_ang": 3.4, "binding_energy_eV": {"r²SCAN": 284.5, "RPBE": 284.5, "PBEsol": 284.39}, "shifts": [{"from": "free BuPO3H2's C bonded to 2 H and 2 C (the mean of 2 such atoms, at 290.74 eV in r²SCAN, which lie from 290.71 to 290.77)", "eV": {"r²SCAN": -1.19, "RPBE": -1.32, "PBEsol": -1.23}, "initial-state_part_in_r²SCAN_eV": 0.93, "final-state_part_in_r²SCAN_eV": -2.12}], "in_r²SCAN": {"bader_charge_without_and_with_the_hole_e": [0.06, -1.06], "species'_gain_of_bader_electrons_with_the_hole": 0.32, "range_of_the_like_atoms'_initial-state_shifts_from_this_one_eV": [0.0, 0.34], "correction_for_the_hole's_images_already_included_eV": -0.06}}, {"line": "C 1s", "atom": "C6", "which_is": "C in BuPO3H2, bonded to 3 H and C", "atoms_like_it_with_itself": 1, "bond_lengths_ang": {"H": [1.09, 1.09, 1.1], "C": [1.52]}, "height_over_the_clean_face's_outermost_heavy_atom_ang": 3.4, "binding_energy_eV": {"r²SCAN": 284.29, "RPBE": 284.3, "PBEsol": 284.14}, "shifts": [{"from": "free BuPO3H2's C bonded to 3 H and C", "eV": {"r²SCAN": -1.29, "RPBE": -1.42, "PBEsol": -1.33}, "initial-state_part_in_r²SCAN_eV": 0.86, "final-state_part_in_r²SCAN_eV": -2.15}], "in_r²SCAN": {"bader_charge_without_and_with_the_hole_e": [0.02, -1.11], "species'_gain_of_bader_electrons_with_the_hole": 0.29, "correction_for_the_hole's_images_already_included_eV": -0.06}}, {"line": "Ru 3d5/2", "atom": "Ru7", "which_is": "surface Ru bonded to 9 Ru, and to O of the species", "atoms_like_it_with_itself": 1, "bond_lengths_ang": {"Ru": "2.60 to 2.73", "species O": [2.14]}, "height_over_the_clean_face's_outermost_heavy_atom_ang": 0.0, "binding_energy_eV": {"r²SCAN": 279.86, "RPBE": 279.86, "PBEsol": 279.89}, "shifts": [{"from": "the substrate's own line", "eV": {"r²SCAN": -0.14, "RPBE": -0.14, "PBEsol": -0.11}, "initial-state_part_in_r²SCAN_eV": -0.06, "final-state_part_in_r²SCAN_eV": -0.08}], "in_r²SCAN": {"bader_charge_without_and_with_the_hole_e": [0.16, -0.13], "correction_for_the_hole's_images_already_included_eV": 0.0}}], "agreement_of_the_functionals": {"shifts_whose_sign_they_agree_on": 7, "shifts_whose_sign_they_disagree_on": 0, "their_mean_span": "0.13 eV, or 16% of the shifts' mean size"}, "clean_face's_top_atoms'_binding_energies_in_r²SCAN_eV": ["Ru bonded to 9 Ru, 0.0 Å deep: 279.65", "Ru bonded to 12 Ru, 2.0 Å deep: 280.16"], "structure": {"about": "In Å, with z along the outward normal. The atoms with lines are numbered, and the rest of the species and the slab's nearest atoms follow.", "cell_ang": [[13.485, 0.0, 0.0], [-6.743, 11.678, 0.0], [0.0, 0.0, 22.0]], "atoms": ["P1 0.00 0.00 0.00", "O2 0.86 0.46 -1.14", "C3 -0.13 -1.77 0.15", "O4 -1.43 0.65 0.01", "C5 1.14 -3.97 0.11", "C6 2.50 -4.64 0.15", "Ru7 0.59 0.26 -3.25", "C 1.24 -2.46 0.13", "O 0.63 0.42 1.39", "H 3.12 -4.29 -0.69", "H 3.03 -4.41 1.07", "H 2.42 -5.73 0.06", "H 0.52 -4.32 0.95", "H 0.59 -4.28 -0.80", "H 1.84 -2.13 0.98", "H 1.80 -2.13 -0.77", "H -0.75 -2.11 -0.70", "H -0.69 -2.00 1.06", "H -1.76 0.93 -0.88", "H 0.92 1.34 1.42", "Ru 0.58 -4.43 -3.29", "Ru 1.95 -2.10 -3.30", "Ru -2.14 0.25 -3.30", "Ru -0.76 1.02 -5.34", "Ru 1.93 1.03 -5.34", "Ru 3.29 -4.42 -3.28", "Ru -0.78 -2.10 -3.30", "Ru 0.58 -1.31 -5.34", "Ru 3.32 0.26 -3.30", "Ru -0.79 2.60 -3.30", "Ru 1.96 2.61 -3.30", "Ru -3.46 2.58 -3.29", "Ru -4.81 4.91 -3.29"]}, "run_times": ["the ground state of a slab in VASP, in PBEsol and then RPBE and then r²SCAN (119 atoms): 3,668 s on 16 vCPUs (Intel Xeon).", "a core hole of a slab in VASP, in PBEsol and then RPBE and then r²SCAN, 7 runs (119 atoms): 4,482 to 7,940 s each on 16 vCPUs (AMD EPYC, Intel Xeon)."]}